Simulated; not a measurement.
{"formula": "MnGeS3", "space_group": "P2_1/c", "property": "phonon spectrum", "method": {"name": "harmonic phonons by finite displacements in r²SCAN+rVV10", "program": "The DFT code for the forces and phonopy 4.13 for the interpolation, with our own scripts for the force constants and sums", "known_error": "In our tests of r²SCAN on magnetic insulators, mostly with a U, the highest optical frequency at Γ, without any longitudinal shift, was typically 1% from the measured one and at worst 35% (17 crystals), and the entropy, which lacks the spins' part, up to 22% too low (4)."}, "notes": ["The force constants are from frozen waves at 8 distinct wavevectors, on a superlattice that is at least 13 Å across.", "The LO–TO splitting is from Born charges and ε∞ found by perturbation theory with PBEsol+U, on the crystal as relaxed in PBEsol+U, with a U of 3.9 eV on Mn, so the longitudinal modes and the highest frequency are less sure than the rest.", "The sums over the modes are given whether or not the crystal survives to each temperature, and leave out anharmonicity, thermal expansion and the spins' part.", "An instability between the calculated wavevectors could be missed, as could a weak one to a uniform strain.", "The Debye temperature is that of a Debye spectrum with the same mean frequency, and can lie far from the usual one, which rests on the sound waves.", "The dispersion's lines are in the reciprocal axes of the conventional cell, and run from Γ up to the wave that doubles the primitive cell. A point with * is interpolated, which is least sure for the lowest branches, and can make a real mode imaginary. At ζ = 0 the longitudinal modes have their shift for that direction.", "Wavevectors q are in the reciprocal axes of the conventional cell.", "The remaining notes are on the crystal's structure and ground state.", "A non-collinear magnetic order, of which none was calculated, may be lower.", "Without a U, the gap in r²SCAN+rVV10 of a compound with moments on an open d shell can be several times too narrow.", "r²SCAN+rVV10 can choose the wrong magnetic order, or give one to a crystal that really has none."], "caution": "The crystal's structure or ground state is in some doubt; see the notes after the results.", "values": {"has_imaginary_modes": false, "highest_frequency_cm-1": 446, "optical_frequencies_at_gamma_cm-1": [48, 59, 62, 72, 74, 80, 90, 92, 99, 100, 102, 105, 111, 114, 121, 122, 132, 133, 140, 145, 152, 172, 176, 178, 183, 191, 195, 202, 215, 216, 225, 226, 231, 237, 242, 268, 281, 287, 288, 292, 295, 351, 352, 364, 365, 370, 374, 374, 377, 377, 379, 380, 394, 423, 428, 430, 445], "frequencies_at_zone_boundary_cm-1": {"q = (1/2, 1/2, 0)": [23, 23, 39, 39, 70, 70, 72, 72, 82, 82, 87, 87, 92, 92, 117, 117, 119, 119, 128, 128, 138, 138, 159, 159, 175, 175, 175, 175, 191, 191, 211, 211, 218, 218, 230, 230, 240, 240, 275, 275, 290, 290, 296, 296, 353, 353, 366, 366, 369, 369, 375, 375, 379, 379, 391, 391, 426, 426, 441, 441], "q = (1/2, 0, 0)": [24, 28, 37, 49, 55, 63, 65, 70, 74, 89, 95, 97, 99, 101, 105, 108, 114, 117, 124, 130, 136, 143, 146, 153, 170, 177, 180, 186, 190, 193, 201, 216, 217, 225, 226, 231, 237, 243, 269, 281, 283, 295, 297, 299, 352, 355, 364, 366, 369, 373, 375, 377, 378, 379, 380, 393, 425, 426, 442, 446], "q = (0, 1/2, 0)": [29, 29, 36, 36, 69, 69, 72, 72, 79, 79, 87, 87, 95, 95, 116, 116, 119, 119, 126, 126, 136, 136, 161, 161, 175, 175, 175, 175, 193, 193, 214, 214, 219, 219, 229, 229, 240, 240, 275, 275, 287, 287, 295, 295, 355, 355, 366, 366, 369, 369, 375, 375, 379, 379, 397, 397, 426, 426, 438, 438], "q = (0, 0, 1/2)": [46, 46, 60, 60, 68, 68, 75, 75, 87, 87, 93, 93, 107, 107, 119, 119, 128, 128, 131, 131, 142, 142, 144, 144, 156, 156, 180, 180, 186, 186, 201, 201, 229, 229, 237, 237, 254, 254, 272, 272, 288, 288, 294, 294, 346, 346, 357, 357, 369, 369, 382, 382, 396, 396, 408, 408, 414, 414, 422, 422], "q = (1/2, 0, 1/2)": [48, 48, 57, 57, 60, 60, 82, 82, 86, 86, 92, 92, 104, 104, 122, 122, 125, 125, 132, 132, 140, 140, 145, 145, 158, 158, 182, 182, 186, 186, 202, 202, 228, 228, 236, 236, 257, 257, 270, 270, 289, 289, 290, 290, 348, 348, 357, 357, 370, 370, 381, 381, 396, 396, 409, 409, 414, 414, 419, 419], "q = (0, 1/2, 1/2)": [53, 53, 60, 60, 69, 69, 77, 77, 85, 85, 90, 90, 112, 112, 115, 115, 128, 128, 129, 129, 143, 143, 146, 146, 160, 160, 171, 171, 188, 188, 203, 203, 232, 232, 235, 235, 259, 259, 266, 266, 289, 289, 290, 290, 348, 348, 359, 359, 364, 364, 386, 386, 398, 398, 406, 406, 415, 415, 418, 418], "q = (1/2, 1/2, 1/2)": [55, 55, 56, 56, 70, 70, 78, 78, 81, 81, 91, 91, 112, 112, 113, 113, 128, 128, 130, 130, 142, 142, 148, 148, 162, 162, 172, 172, 190, 190, 201, 201, 231, 231, 235, 235, 259, 259, 265, 265, 288, 288, 290, 290, 347, 347, 359, 359, 363, 363, 386, 386, 400, 400, 407, 407, 414, 414, 417, 417]}, "dispersion_cm-1": {"(ζ, 0, 0)": {"ζ = 0": [0, 0, 0, 48, 59, 62, 72, 74, 80, 90, 92, 99, 100, 102, 105, 111, 114, 121, 122, 132, 133, 140, 145, 152, 172, 176, 180, 183, 191, 195, 202, 215, 216, 226, 226, 231, 237, 243, 268, 281, 288, 292, 295, 298, 352, 355, 364, 365, 370, 374, 374, 377, 377, 380, 380, 394, 423, 428, 442, 445], "ζ = 1/4*": [16, 19, 25, 50, 57, 62, 69, 72, 77, 89, 94, 97, 100, 101, 106, 110, 112, 120, 123, 131, 135, 142, 145, 152, 171, 176, 180, 185, 190, 194, 202, 216, 216, 225, 226, 231, 237, 243, 268, 281, 286, 294, 296, 298, 352, 355, 364, 365, 369, 374, 375, 377, 377, 380, 380, 394, 424, 427, 442, 446], "ζ = 1/2": [24, 28, 37, 49, 55, 63, 65, 70, 74, 89, 95, 97, 99, 101, 105, 108, 114, 117, 124, 130, 136, 143, 146, 153, 170, 177, 180, 186, 190, 193, 201, 216, 217, 225, 226, 231, 237, 243, 269, 281, 283, 295, 297, 299, 352, 355, 364, 366, 369, 373, 375, 377, 378, 379, 380, 393, 425, 426, 442, 446]}, "(0, ζ, 0)": {"ζ = 0": [0, 0, 0, 48, 59, 62, 72, 74, 80, 90, 92, 99, 100, 102, 109, 111, 114, 121, 122, 132, 133, 145, 151, 152, 172, 176, 178, 183, 191, 195, 215, 216, 218, 225, 226, 231, 237, 242, 268, 281, 287, 290, 292, 295, 351, 359, 364, 365, 374, 374, 377, 377, 379, 380, 391, 394, 427, 428, 430, 445], "ζ = 1/4*": [19, 19, 23, 47, 60, 64, 74, 77, 77, 90, 90, 92, 92, 101, 113, 114, 115, 121, 122, 132, 134, 139, 151, 162, 171, 173, 177, 184, 189, 195, 214, 217, 217, 222, 228, 231, 238, 242, 270, 279, 287, 289, 294, 296, 352, 358, 364, 366, 372, 373, 374, 376, 378, 380, 394, 396, 427, 427, 433, 443], "ζ = 1/2": [29, 29, 36, 36, 69, 69, 72, 72, 79, 79, 87, 87, 95, 95, 116, 116, 119, 119, 126, 126, 136, 136, 161, 161, 175, 175, 175, 175, 193, 193, 214, 214, 219, 219, 229, 229, 240, 240, 275, 275, 287, 287, 295, 295, 355, 355, 366, 366, 369, 369, 375, 375, 379, 379, 397, 397, 426, 426, 438, 438]}, "(0, 0, ζ)": {"ζ = 0": [0, 0, 0, 48, 59, 62, 72, 74, 80, 90, 92, 99, 100, 102, 105, 111, 114, 121, 122, 132, 133, 140, 145, 152, 172, 176, 178, 183, 191, 195, 202, 215, 216, 225, 226, 231, 237, 267, 268, 281, 288, 292, 293, 295, 351, 352, 364, 365, 370, 374, 377, 377, 378, 380, 394, 409, 423, 428, 431, 445], "ζ = 1/4*": [24, 28, 57, 62, 63, 69, 73, 83, 84, 86, 92, 94, 97, 105, 111, 111, 120, 124, 131, 133, 134, 139, 140, 146, 168, 170, 179, 181, 186, 196, 198, 207, 217, 229, 232, 236, 241, 266, 269, 277, 287, 293, 293, 293, 349, 349, 359, 362, 365, 375, 379, 384, 386, 386, 396, 411, 420, 422, 426, 434], "ζ = 1/2": [46, 46, 60, 60, 68, 68, 75, 75, 87, 87, 93, 93, 107, 107, 119, 119, 128, 128, 131, 131, 142, 142, 144, 144, 156, 156, 180, 180, 186, 186, 201, 201, 229, 229, 237, 237, 254, 254, 272, 272, 288, 288, 294, 294, 346, 346, 357, 357, 369, 369, 382, 382, 396, 396, 408, 408, 414, 414, 422, 422]}}, "density_of_states": {"bin_width_cm-1": 25, "percent_of_modes": [1, 3, 7, 10, 8, 9, 5, 7, 5, 7, 4, 7, 0, 2, 8, 9, 5, 3]}, "mean_frequency_cm-1": 219, "mean_frequency_by_element_cm-1": {"Mn": 147, "Ge": 210, "S": 246}, "debye_temperature_of_the_mean_frequency_K": 420, "widest_gap_cm-1": 45, "branch_groups": [{"branches": 44, "range_cm-1": [0, 301], "kinetic_energy_percent": {"S": 54, "Mn": 27, "Ge": 19}}, {"branches": 16, "range_cm-1": [346, 446], "kinetic_energy_percent": {"S": 76, "Ge": 24}}], "zero_point_energy_meV_per_atom": 40.7, "vibrational_free_energy_meV_per_atom": {"50 K": 40, "100 K": 37, "200 K": 20, "298 K": -6, "600 K": -128, "1000 K": -348}, "vibrational_entropy_J_per_K_mol_atoms": {"50 K": 3.6, "100 K": 10.0, "200 K": 21.5, "298 K": 29.9, "600 K": 46.3, "1000 K": 58.8}, "isochoric_heat_capacity_J_per_K_mol_atoms": {"50 K": 6.2, "100 K": 12.9, "200 K": 19.8, "298 K": 22.3, "600 K": 24.2, "1000 K": 24.7}, "isochoric_specific_heat_at_298_K_J_per_g_K": 0.498, "mean_on_site_force_constant_N_per_m": {"Mn": 88, "Ge": 266, "S": 141}, "rms_displacement_along_one_axis_at_298_K_Å": {"Mn": 0.132, "Ge": 0.117, "S": 0.135}, "rms_displacement_along_one_axis_at_0_K_Å": {"Mn": 0.053, "Ge": 0.044, "S": 0.057}, "rms_displacement_by_axis_at_298_K_Å": {"Mn": {"a": 0.138, "b": 0.148, "c": 0.106}, "Ge": {"a": 0.122, "b": 0.133, "c": 0.093}, "S": {"a": 0.13, "b": 0.157, "c": 0.113}}}, "structure": {"cell": {"a": 8.57, "b": 8.349, "c": 6.698, "beta": 93.41}, "sites": [["Mn", "4e", 0.011, 0.066, 0.2147], ["Ge", "4e", 0.3041, 0.6971, 0.4934], ["S", "4e", 0.0816, 0.6631, 0.9577], ["S", "4e", 0.2148, 0.0532, 0.9764], ["S", "4e", 0.4651, 0.7544, 0.7534]], "relaxed_in": "r²SCAN+rVV10", "starting_structure": "a calculated one from the Open Quantum Materials Database"}, "ground_state": {"method": "r²SCAN+rVV10", "program": "dft", "energy_above_hull_meV_per_atom": 62, "magnetic_order": "antiferromagnetic"}, "notes_on_the_results": {"notes": ["The optical frequencies at Γ are without the shift of the longitudinal modes, which takes none above the highest.", "The zone's boundary is listed only where a wave doubles the cell. The softest mode there has 46% of its kinetic energy on S, 39% on Ge and 14% on Mn.", "The forces are those of its calculated antiferromagnetic order at 0 K.", "The remaining notes are on the crystal's structure and ground state.", "The crystal's relaxation moved far from the starting structure."]}, "run_times": {"this_property": ["r²SCAN+rVV10 single point, 141 runs (spin-polarised): from 26 s (40 atoms, 32 k-points) to 3.9 min (80 atoms, 16 k-points) on 16 vCPUs, summing to 3.3 h.", "PBEsol+U single point (40 atoms, 12 k-points, spin-polarised): 12 s on 16 vCPUs (AMD EPYC).", "PBEsol+U relaxation, 2 runs (40 atoms, spin-polarised): 26 s (48 k-points, 2 steps) and 30 s (12 k-points, 8 steps) on 16 vCPUs (AMD EPYC).", "PBEsol+U single point with band energies, 3 runs (40 atoms, 48 k-points, spin-polarised): from 42 s (bands at 20 k-points) to 66 s (bands at 47 k-points) on 16 vCPUs (AMD EPYC), summing to 2.8 min.", "PBEsol+U DFPT permittivity and Born charges with their ground state (40 atoms, 16 k-points, further k-points of its own for the field's response, spin-polarised): 4.4 min on 16 vCPUs (AMD EPYC).", "phonopy, phonon spectrum and thermal properties from given force constants (20 atoms): 4 s on 4 vCPUs (AMD EPYC).", "phonopy, phonon density of states from given force constants (20 atoms): 3 s on 4 vCPUs (AMD EPYC).", "phonopy, phonon dispersion from given force constants (20 atoms): 2 s on 4 vCPUs (AMD EPYC).", "Together these used 55 vCPU-hours."]}}